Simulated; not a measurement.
{"series": "Water molecules in amorphous Ga₂O₃", "what_changes": "the site", "about": "These values are gathered from the members' own records, and the series may have further members that aren't given here. A pair of members is compared in the methods that have both. The methods disagree on it if two put it in opposite orders, each by more than any stated margin, and it's otherwise too close to tell if one is within that margin. Signs are counted likewise. A percentage is null where the mean size is within the margin. Agreement between methods doesn't show that they're right.", "quantities": [{"quantity": "the formation energy at charge 0, as two hydroxyls, in eV", "methods_and_checks": ["Plane-wave PAW DFT in our DFT code, in periodic amorphous cells of about 72 metal atoms that a learned potential quenched and r²SCAN relaxed. r²SCAN found the structures, and the hybrids are single points there. DD-PBE0 has 1/ε∞ of exact exchange, and HISS is a double range-separated hybrid. Each site is an O that was chosen beside its cell's widest void. \"HSE06, relaxed\" is no single point, but has each structure converged again in HSE06. At each charge DFT relaxed starting structures about the site. Where a first round of those gave a form of the wanted sort, with an even number of electrons, a learned potential proposed more. The lowest form of that sort was taken, which needn't be the lowest in the cell. Where hops were searched, it then settled, step by step, into any lower minimum that it reaches with its charge kept, either over less than 0.2 eV or, if that minimum is no hop away, by a way no higher than its lowest hop. The film wasn't annealed about it. Only the neutral molecule was searched, whole or split into two hydroxyls. For those, each H in turn was also tried on every O within 6 Å of the chosen one, so they needn't be neighbours. The first starts lay within about 3.5 Å of the chosen O, and were followed wherever they relaxed to. No dispersion correction was added, which would lower a molecule's energy in the film. Its turning and rattling are treated as harmonic vibrations, which is crude in a wide void. A formation energy counts from the free molecule at rest. A site that has no such form, as one that traps nothing, has no value. At 30 sites of ten such defects in three compositions, r²SCAN's search was repeated with up to twice the starts and other random shakes. Of their 55 forms, 51 kept their energy within 0.05 eV. The other four differed by 0.3 to 0.5 eV (20 to 35% of r²SCAN's mean gap), two each way, so a search can miss a lower form. In cells four times as large, relaxed again in r²SCAN at the lower cutoff and with no new search, 55 formation energies moved by 0.13 eV, and 39 levels by 0.12 (root mean squares; both about 9% of that gap). Those of charged added O, of two holes and of two trapped electrons moved by up to 0.5. At the same structures, 16 r²SCAN levels differed in VASP by 0.04 eV, and 47 formation energies by 0.08 (root mean squares; 3 and 6% of that gap). No energy or level of this defect in an amorphous film was compared with a measurement, so those and their trends with composition are unchecked. In crystals, the enthalpies of making Zn(OH)₂, GaOOH and In(OH)₃ from their metals' oxides and water vapour were compared with measured ones, at 298 K and with r²SCAN's harmonic modes. HSE06's were 20% off (0.14 eV for each H₂O; a root mean square), within our bar of 0.2 eV, DD-PBE0's 19%, HISS's 18% and r²SCAN's 6%. HSE06's changes between metals were off by 97% of the measured changes (0.2 eV), which misses our bar of 50%, mostly as it binds GaOOH's water too weakly. The other hybrids' were about as far off, and r²SCAN's by 25%."], "members": [{"member": "cell 1, site 133", "r²SCAN": -0.97, "HSE06": -0.65, "DD-PBE0": -0.7, "HISS": -0.74, "HSE06, relaxed": -0.64}, {"member": "cell 2, site 154", "r²SCAN": -1.4, "HSE06": -1.1, "DD-PBE0": -1.11, "HISS": -1.13, "HSE06, relaxed": -1.09}, {"member": "cell 3, site 82", "r²SCAN": -0.53, "HSE06": -0.25, "DD-PBE0": -0.36, "HISS": -0.52, "HSE06, relaxed": -0.24}, {"member": "cell 4, site 153", "r²SCAN": -0.17, "HSE06": 0.11, "DD-PBE0": 0.02, "HISS": -0.13, "HSE06, relaxed": 0.1}, {"member": "cell 5, site 94", "r²SCAN": -1.72, "HSE06": -1.45, "DD-PBE0": -1.51, "HISS": -1.63, "HSE06, relaxed": -1.44}, {"member": "cell 6, site 110", "note": "Its defect led to a lower form of the cell.", "r²SCAN": -1.58, "HSE06": -1.3, "DD-PBE0": -1.4, "HISS": -1.56, "HSE06, relaxed": -1.3}, {"member": "cell 7, site 178", "note": "Its defect led to a lower form of the cell.", "r²SCAN": -0.98, "HSE06": -0.76, "DD-PBE0": -0.89, "HISS": -1.1, "HSE06, relaxed": -0.75}, {"member": "cell 8, site 104", "r²SCAN": -1.09, "HSE06": -0.7, "DD-PBE0": -0.74, "HISS": -0.76, "HSE06, relaxed": -0.7}], "agreement": {"margin": 0.05, "all methods": {"on_each_member's_sign": {"agree": 7, "disagree": 1}, "on_each_pair's_order": {"agree": 24, "disagree": 1, "too_close_to_tell": 3}}, "HSE06 against r²SCAN": {"on_each_member's_sign": {"agree": 7, "disagree": 1}, "on_each_pair's_order": {"agree": 25, "disagree": 1, "too_close_to_tell": 2}, "mean_difference": 0.292, "mean_absolute_difference_as_percent_of_the_mean_size": 27.7, "mean_absolute_difference_in_changes_between_members_as_percent_of_their_mean_size": 8.6}, "DD-PBE0 against r²SCAN": {"on_each_member's_sign": {"agree": 7, "disagree": 0, "too_close_to_tell": 1}, "on_each_pair's_order": {"agree": 25, "disagree": 1, "too_close_to_tell": 2}, "mean_difference": 0.219, "mean_absolute_difference_as_percent_of_the_mean_size": 20.7, "mean_absolute_difference_in_changes_between_members_as_percent_of_their_mean_size": 15.5}, "HISS against r²SCAN": {"on_each_member's_sign": {"agree": 8, "disagree": 0}, "on_each_pair's_order": {"agree": 24, "disagree": 1, "too_close_to_tell": 3}, "mean_difference": 0.109, "mean_absolute_difference_as_percent_of_the_mean_size": 13.2, "mean_absolute_difference_in_changes_between_members_as_percent_of_their_mean_size": 29.3}, "HSE06, relaxed against r²SCAN": {"on_each_member's_sign": {"agree": 7, "disagree": 1}, "on_each_pair's_order": {"agree": 26, "disagree": 0, "too_close_to_tell": 2}, "mean_difference": 0.297, "mean_absolute_difference_as_percent_of_the_mean_size": 28.2, "mean_absolute_difference_in_changes_between_members_as_percent_of_their_mean_size": 8.7}}}, {"quantity": "the formation energy at charge 0, as a whole molecule, in eV", "methods_and_checks": ["Plane-wave PAW DFT in our DFT code, in periodic amorphous cells of about 72 metal atoms that a learned potential quenched and r²SCAN relaxed. r²SCAN found the structures, and the hybrids are single points there. DD-PBE0 has 1/ε∞ of exact exchange, and HISS is a double range-separated hybrid. Each site is an O that was chosen beside its cell's widest void. \"HSE06, relaxed\" is no single point, but has each structure converged again in HSE06. At each charge DFT relaxed starting structures about the site. Where a first round of those gave a form of the wanted sort, with an even number of electrons, a learned potential proposed more. The lowest form of that sort was taken, which needn't be the lowest in the cell. Where hops were searched, it then settled, step by step, into any lower minimum that it reaches with its charge kept, either over less than 0.2 eV or, if that minimum is no hop away, by a way no higher than its lowest hop. The film wasn't annealed about it. Only the neutral molecule was searched, whole or split into two hydroxyls. For those, each H in turn was also tried on every O within 6 Å of the chosen one, so they needn't be neighbours. The first starts lay within about 3.5 Å of the chosen O, and were followed wherever they relaxed to. No dispersion correction was added, which would lower a molecule's energy in the film. Its turning and rattling are treated as harmonic vibrations, which is crude in a wide void. A formation energy counts from the free molecule at rest. A site that has no such form, as one that traps nothing, has no value. At 30 sites of ten such defects in three compositions, r²SCAN's search was repeated with up to twice the starts and other random shakes. Of their 55 forms, 51 kept their energy within 0.05 eV. The other four differed by 0.3 to 0.5 eV (20 to 35% of r²SCAN's mean gap), two each way, so a search can miss a lower form. In cells four times as large, relaxed again in r²SCAN at the lower cutoff and with no new search, 55 formation energies moved by 0.13 eV, and 39 levels by 0.12 (root mean squares; both about 9% of that gap). Those of charged added O, of two holes and of two trapped electrons moved by up to 0.5. At the same structures, 16 r²SCAN levels differed in VASP by 0.04 eV, and 47 formation energies by 0.08 (root mean squares; 3 and 6% of that gap). No energy or level of this defect in an amorphous film was compared with a measurement, so those and their trends with composition are unchecked. In crystals, the enthalpies of making Zn(OH)₂, GaOOH and In(OH)₃ from their metals' oxides and water vapour were compared with measured ones, at 298 K and with r²SCAN's harmonic modes. HSE06's were 20% off (0.14 eV for each H₂O; a root mean square), within our bar of 0.2 eV, DD-PBE0's 19%, HISS's 18% and r²SCAN's 6%. HSE06's changes between metals were off by 97% of the measured changes (0.2 eV), which misses our bar of 50%, mostly as it binds GaOOH's water too weakly. The other hybrids' were about as far off, and r²SCAN's by 25%."], "members": [{"member": "cell 1, site 133", "r²SCAN": -0.57, "HSE06": -0.25, "DD-PBE0": -0.27, "HISS": -0.28, "HSE06, relaxed": -0.25}, {"member": "cell 2, site 154", "r²SCAN": -1.15, "HSE06": -0.83, "DD-PBE0": -0.84, "HISS": -0.86, "HSE06, relaxed": -0.83}, {"member": "cell 3, site 82", "r²SCAN": 0.05, "HSE06": 0.4, "DD-PBE0": 0.38, "HISS": 0.37, "HSE06, relaxed": 0.39}, {"member": "cell 4, site 153", "r²SCAN": -0.36, "HSE06": -0.03, "DD-PBE0": -0.06, "HISS": -0.1, "HSE06, relaxed": -0.03}, {"member": "cell 5, site 94", "r²SCAN": -0.75, "HSE06": -0.51, "DD-PBE0": -0.54, "HISS": -0.6, "HSE06, relaxed": -0.5}, {"member": "cell 6, site 110", "note": "Its defect led to a lower form of the cell.", "r²SCAN": -1.18, "HSE06": -0.92, "DD-PBE0": -1.0, "HISS": -1.14, "HSE06, relaxed": -0.92}, {"member": "cell 7, site 178", "note": "Its defect led to a lower form of the cell.", "r²SCAN": -0.34, "HSE06": -0.1, "DD-PBE0": -0.2, "HISS": -0.26, "HSE06, relaxed": -0.09}, {"member": "cell 8, site 104", "r²SCAN": -0.8, "HSE06": -0.45, "DD-PBE0": -0.46, "HISS": -0.46, "HSE06, relaxed": -0.45}], "agreement": {"margin": 0.05, "all methods": {"on_each_member's_sign": {"agree": 6, "disagree": 0, "too_close_to_tell": 2}, "on_each_pair's_order": {"agree": 24, "disagree": 0, "too_close_to_tell": 4}}, "HSE06 against r²SCAN": {"on_each_member's_sign": {"agree": 6, "disagree": 0, "too_close_to_tell": 2}, "on_each_pair's_order": {"agree": 25, "disagree": 0, "too_close_to_tell": 3}, "mean_difference": 0.301, "mean_absolute_difference_as_percent_of_the_mean_size": 46.3, "mean_absolute_difference_in_changes_between_members_as_percent_of_their_mean_size": 10.8}, "DD-PBE0 against r²SCAN": {"on_each_member's_sign": {"agree": 7, "disagree": 0, "too_close_to_tell": 1}, "on_each_pair's_order": {"agree": 25, "disagree": 0, "too_close_to_tell": 3}, "mean_difference": 0.264, "mean_absolute_difference_as_percent_of_the_mean_size": 40.6, "mean_absolute_difference_in_changes_between_members_as_percent_of_their_mean_size": 17.3}, "HISS against r²SCAN": {"on_each_member's_sign": {"agree": 7, "disagree": 0, "too_close_to_tell": 1}, "on_each_pair's_order": {"agree": 24, "disagree": 0, "too_close_to_tell": 4}, "mean_difference": 0.221, "mean_absolute_difference_as_percent_of_the_mean_size": 34.0, "mean_absolute_difference_in_changes_between_members_as_percent_of_their_mean_size": 26.5}, "HSE06, relaxed against r²SCAN": {"on_each_member's_sign": {"agree": 6, "disagree": 0, "too_close_to_tell": 2}, "on_each_pair's_order": {"agree": 25, "disagree": 0, "too_close_to_tell": 3}, "mean_difference": 0.302, "mean_absolute_difference_as_percent_of_the_mean_size": 46.5, "mean_absolute_difference_in_changes_between_members_as_percent_of_their_mean_size": 9.6}}}, {"quantity": "the energy of the lowest two hydroxyls over the lowest whole molecule's, in eV", "methods_and_checks": ["Plane-wave PAW DFT in our DFT code, in periodic amorphous cells of about 72 metal atoms that a learned potential quenched and r²SCAN relaxed. r²SCAN found the structures, and the hybrids are single points there. DD-PBE0 has 1/ε∞ of exact exchange, and HISS is a double range-separated hybrid. Each site is an O that was chosen beside its cell's widest void. \"HSE06, relaxed\" is no single point, but has each structure converged again in HSE06. At each charge DFT relaxed starting structures about the site. Where a first round of those gave a form of the wanted sort, with an even number of electrons, a learned potential proposed more. The lowest form of that sort was taken, which needn't be the lowest in the cell. Where hops were searched, it then settled, step by step, into any lower minimum that it reaches with its charge kept, either over less than 0.2 eV or, if that minimum is no hop away, by a way no higher than its lowest hop. The film wasn't annealed about it. Only the neutral molecule was searched, whole or split into two hydroxyls. For those, each H in turn was also tried on every O within 6 Å of the chosen one, so they needn't be neighbours. The first starts lay within about 3.5 Å of the chosen O, and were followed wherever they relaxed to. No dispersion correction was added, which would lower a molecule's energy in the film. Its turning and rattling are treated as harmonic vibrations, which is crude in a wide void. A formation energy counts from the free molecule at rest. A site that has no such form, as one that traps nothing, has no value. At 30 sites of ten such defects in three compositions, r²SCAN's search was repeated with up to twice the starts and other random shakes. Of their 55 forms, 51 kept their energy within 0.05 eV. The other four differed by 0.3 to 0.5 eV (20 to 35% of r²SCAN's mean gap), two each way, so a search can miss a lower form. In cells four times as large, relaxed again in r²SCAN at the lower cutoff and with no new search, 55 formation energies moved by 0.13 eV, and 39 levels by 0.12 (root mean squares; both about 9% of that gap). Those of charged added O, of two holes and of two trapped electrons moved by up to 0.5. At the same structures, 16 r²SCAN levels differed in VASP by 0.04 eV, and 47 formation energies by 0.08 (root mean squares; 3 and 6% of that gap). No energy or level of this defect in an amorphous film was compared with a measurement, so those and their trends with composition are unchecked. In crystals, the enthalpies of making Zn(OH)₂, GaOOH and In(OH)₃ from their metals' oxides and water vapour were compared with measured ones, at 298 K and with r²SCAN's harmonic modes. HSE06's were 20% off (0.14 eV for each H₂O; a root mean square), within our bar of 0.2 eV, DD-PBE0's 19%, HISS's 18% and r²SCAN's 6%. HSE06's changes between metals were off by 97% of the measured changes (0.2 eV), which misses our bar of 50%, mostly as it binds GaOOH's water too weakly. The other hybrids' were about as far off, and r²SCAN's by 25%."], "members": [{"member": "cell 1, site 133", "r²SCAN": -0.4, "HSE06": -0.4, "DD-PBE0": -0.43, "HISS": -0.45, "HSE06, relaxed": -0.39}, {"member": "cell 2, site 154", "r²SCAN": -0.26, "HSE06": -0.27, "DD-PBE0": -0.27, "HISS": -0.27, "HSE06, relaxed": -0.27}, {"member": "cell 3, site 82", "r²SCAN": -0.59, "HSE06": -0.65, "DD-PBE0": -0.74, "HISS": -0.89, "HSE06, relaxed": -0.64}, {"member": "cell 4, site 153", "r²SCAN": 0.19, "HSE06": 0.14, "DD-PBE0": 0.07, "HISS": -0.04, "HSE06, relaxed": 0.13}, {"member": "cell 5, site 94", "r²SCAN": -0.96, "HSE06": -0.94, "DD-PBE0": -0.97, "HISS": -1.04, "HSE06, relaxed": -0.94}, {"member": "cell 6, site 110", "note": "Its defect led to a lower form of the cell.", "r²SCAN": -0.41, "HSE06": -0.39, "DD-PBE0": -0.41, "HISS": -0.42, "HSE06, relaxed": -0.39}, {"member": "cell 7, site 178", "note": "Its defect led to a lower form of the cell.", "r²SCAN": -0.64, "HSE06": -0.66, "DD-PBE0": -0.7, "HISS": -0.85, "HSE06, relaxed": -0.65}, {"member": "cell 8, site 104", "r²SCAN": -0.29, "HSE06": -0.25, "DD-PBE0": -0.28, "HISS": -0.3, "HSE06, relaxed": -0.25}], "agreement": {"margin": 0.05, "all methods": {"on_each_member's_sign": {"agree": 7, "disagree": 0, "too_close_to_tell": 1}, "on_each_pair's_order": {"agree": 25, "disagree": 0, "too_close_to_tell": 3}}, "HSE06 against r²SCAN": {"on_each_member's_sign": {"agree": 8, "disagree": 0}, "on_each_pair's_order": {"agree": 25, "disagree": 0, "too_close_to_tell": 3}, "mean_difference": -0.0075, "mean_absolute_difference_as_percent_of_the_mean_size": 5.9, "mean_absolute_difference_in_changes_between_members_as_percent_of_their_mean_size": 10.9}, "DD-PBE0 against r²SCAN": {"on_each_member's_sign": {"agree": 8, "disagree": 0}, "on_each_pair's_order": {"agree": 25, "disagree": 0, "too_close_to_tell": 3}, "mean_difference": -0.0462, "mean_absolute_difference_as_percent_of_the_mean_size": 10.4, "mean_absolute_difference_in_changes_between_members_as_percent_of_their_mean_size": 17.4}, "HISS against r²SCAN": {"on_each_member's_sign": {"agree": 7, "disagree": 0, "too_close_to_tell": 1}, "on_each_pair's_order": {"agree": 25, "disagree": 0, "too_close_to_tell": 3}, "mean_difference": -0.113, "mean_absolute_difference_as_percent_of_the_mean_size": 24.1, "mean_absolute_difference_in_changes_between_members_as_percent_of_their_mean_size": 34.6}, "HSE06, relaxed against r²SCAN": {"on_each_member's_sign": {"agree": 8, "disagree": 0}, "on_each_pair's_order": {"agree": 25, "disagree": 0, "too_close_to_tell": 3}, "mean_difference": -0.005, "mean_absolute_difference_as_percent_of_the_mean_size": 5.9, "mean_absolute_difference_in_changes_between_members_as_percent_of_their_mean_size": 10.7}}}]}